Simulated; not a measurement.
{"formula": "Mn2SiO4", "space_group": "Pnma", "property": "refractive index and optical absorption", "method": {"name": "r²SCAN+U by independent particles, moved to HSE06's gap, without excitons, local fields, phonons or spin–orbit coupling", "program": "dft", "known_error": "We have no test on magnets, and in our tests on 54 other crystals with direct gaps over 1.2 eV, it missed the refractive index measured below the gap by 3% on average."}, "notes": ["In a magnet one shift for all transitions is crude, and those within an ion's own shell, which colour many such crystals, are missing.", "The onsets share the error of HSE06's gap. In our tests on eight chalcogenides of divalent manganese, HSE06 missed the measured gap by 0.3 eV on average, and was about 1 eV too narrow in the one oxide.", "The remaining notes are on the crystal's structure and ground state.", "In our tests on oxides of divalent Mn or Ni, the gap in r²SCAN with a U was mostly too narrow, by up to 1.8 eV.", "r²SCAN+U can choose the wrong magnetic order, or give one to a crystal that really has none."], "values": {"refractive_index_at_long_wavelengths": 1.78, "electronic_permittivity": 3.16, "refractive_index_at_589_nm": 1.8, "refractive_index_at_589_nm_by_polarisation": {"along a": 1.79, "along b": 1.81, "along c": 1.81}, "birefringence_at_long_wavelengths": 0.025, "birefringence_at_589_nm": 0.026, "abbe_number": 46, "onset_of_direct_absorption_at_1_per_μm_eV": 4.64, "onset_above_band_gap_eV": 0.85, "onset_of_direct_absorption_at_10_per_μm_eV": 5.99, "direct_absorption_at_589_nm_per_μm": 0, "efficiency_of_an_ideal_solar_cell_0.5_μm_thick_by_direct_absorption_percent": 0.0}, "measured": ["The measured refractive index is 1.768, for light of 656 nm polarised along a, the least index, by the double-variation immersion method, on small synthetic crystals (Greer, American Mineralogist, 1932). In this crystal's measurements the axes have been renamed where needed, so that a, b and c should be those of about 10.60, 6.26 and 4.90 Å. The papers and the calculated cell may name them otherwise.", "The measured birefringence is 0.0423, for light of 589 nm, optically negative, by the double-variation immersion method, on small synthetic crystals (Greer, American Mineralogist, 1932).", "An index that is measured with visible or near-infrared light lies above its long-wavelength limit, and the more so the nearer the light is to the gap.", "Measured: refractive index 1.786 (tephroite, at 589 nm).", "Measured: refractive index 1.807 (tephroite, natural mineral).", "Measured: size of the birefringence 0.047 (tephroite, at 589 nm)."], "structure": {"cell": {"a": 10.586, "b": 6.273, "c": 4.903}, "sites": [["Mn", "4a", 0, 0, 0], ["Mn", "4c", 0.219, 0.25, 0.486], ["Si", "4c", 0.4034, 0.25, 0.9269], ["O", "4c", 0.0467, 0.25, 0.7105], ["O", "4c", 0.4063, 0.25, 0.2575], ["O", "8d", 0.164, 0.5415, 0.2867]], "relaxed_in": "r²SCAN+U (U = 1.7 eV on Mn)", "starting_structure": "a measured one from the Crystallography Open Database"}, "ground_state": {"method": "r²SCAN+U", "program": "dft", "energy_above_hull_meV_per_atom": 0, "magnetic_order": "antiferromagnetic"}, "notes_on_the_results": {"notes": ["Every transition is moved up by 0.99 eV, which makes the least direct gap 3.79 eV, as in HSE06. That is also its band gap.", "The transition across r²SCAN+U's least direct gap, at Γ, is forbidden or nearly so: its Kane energy 2|p|²/m is under 0.01 eV. The first transition at that point whose mean Kane energy is 1 eV or more lies 2.72 eV higher.", "Direct absorption that is under 1 per μm, but can still matter in a thick piece, begins at the least direct gap of 3.79 eV.", "Some polarisation reaches 1 per μm at 4.43 eV, and at 4.83 eV all of them do, a spread of 0.40 eV. By axis, it is first reached at 4.71 eV along a, 4.43 eV along b and 4.83 eV along c.", "Up to 11 eV, the mean ε₂, smoothed, has a peak of 3.4 at 9.8 eV."]}, "run_times": {"this_property": ["HSE06 single point with band energies (28 atoms, 30 k-points, bands at 2 k-points, spin-polarised): 89 s on 16 vCPUs (Intel Xeon).", "r²SCAN+U single point with independent-particle optics, 2 runs (28 atoms, 120 k-points, spin-polarised): 58 s (1 k-point for the optics, 82 empty bands) and 20 min (115 empty bands) on 16 vCPUs (AMD EPYC).", "Together these used 5.9 vCPU-hours."]}}